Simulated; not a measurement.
{"formula": "InGa7N8", "space_group": "Cm", "property": "point defect", "of": {"defect": "interstitial N"}, "method": {"name": "r²SCAN supercell at one k-point, searched from several starting structures in PBEsol, relaxed in VASP, given its energies by single points in our DFT code, corrected for its size, and set against HSE06's band edges", "program": "VASP 6.6.1 for the supercells' structures, with our DFT code for their energies, our DFT code for the band edges and the permittivity, and pydefect 0.10.1 for the correction", "known_error": "This sort of defect wasn't checked systematically, but donors' levels deeper than 0.1 eV were 0.4 eV from measured ones on average, and anion vacancies' 0.6 eV; formation energies were 0.5 eV off for Schottky and Frenkel pairs, nearly all in halides, and a like calculation of neutral oxygen vacancies was 0.8 eV off. All those tests but the oxygen vacancies' had VASP's energies for the supercells, and not our DFT code's. The cells weren't relaxed again in our DFT code, which would usually change the energies only slightly."}, "notes": ["Charges from +3 to −3 were calculated, in a supercell of 64 atoms whose images lie 10.0 Å apart. There, at one mean-value k-point, away from Γ, VASP relaxed 24 defect structures with PBEsol, and then, with r²SCAN, the best at each charge that the defect held. A relaxation stops, often at its first step in the second functional, once it is predicted to gain under 4 meV more in the first or 8 meV in the second, and that gain is counted. One that runs out of steps may have up to 50 meV left. The size correction (after Kumagai and Oba) uses a static permittivity of 10.0 to 11.0 by axis.", "By these energies the crystal can't form from N₂ at 1000 K and 1 bar (−1.03 eV for N), so, of the growths that its competing phases allow, the one that needs the least of that gas is taken, whether or not it is the best. These energies put the crystal 30 meV per atom above its competing phases of other formulas, which is within the functional's error, so it is taken as level with them, which narrows the chemical potentials' range or fixes them. From its element at 0 K, whatever else that would form, it costs 0.20 eV less.", "The remaining notes are on the crystal's structure and ground state.", "The gap in r²SCAN is typically 20 to 30% too narrow, by our tests."], "caution": "Some of these results are doubtful; see the notes after them.", "structure": {"cell": {"a": 10.509, "b": 6.455, "c": 7.669, "beta": 133.15}, "sites": [["In", "2a", 0, 0, 0], ["Ga", "2a", 0.0865, 0, 0.6668], ["Ga", "2a", 0.501, 0, 0.0054], ["Ga", "2a", 0.578, 0, 0.6665], ["Ga", "4b", 0.2498, 0.2524, 0.5026], ["Ga", "4b", 0.3363, 0.2496, 0.1729], ["N", "2a", 0.2018, 0, 0.0009], ["N", "2a", 0.2747, 0, 0.6686], ["N", "2a", 0.69, 0, 0.0039], ["N", "2a", 0.7544, 0, 0.6489], ["N", "4b", 0.0246, 0.2636, 0.1807], ["N", "4b", 0.4376, 0.2522, 0.5038]], "relaxed_in": "r²SCAN", "starting_structure": "an ordered model of a disordered alloy, made by putting other elements into a structure from the Materials Project or the Crystallography Open Database and relaxing it with the learned potential PET-OMat"}, "values": {"host_band_gap_eV": 2.69, "stable_charges": null, "transition_levels": [{"charges": "+3/+2", "above_valence_band_eV": 0.21, "below_conduction_band_eV": 2.48}, {"charges": "+2/0", "above_valence_band_eV": null, "below_conduction_band_eV": null}, {"charges": "0/-1", "above_valence_band_eV": 2.43, "below_conduction_band_eV": 0.26}], "formation_energy_with_fermi_level_at_valence_band_top_eV": {"+3": 1.5, "+2": 1.71, "0": 3.89, "-1": 6.32}, "formation_energy_with_fermi_level_in_mid_gap_eV": null, "growth_for_these_energies": {"chemical_potentials_from_elements_at_0_K_eV": {"N": -0.2}, "in_equilibrium_with": ["the phases into which the crystal would decompose, in its place", "elemental In", "solid GaN from the Materials Project"]}, "unpaired_electrons": {"+3": 0, "+2": 1, "0": 1, "-1": 0}}, "ground_state": {"method": "r²SCAN", "program": "our DFT code", "energy_above_hull_meV_per_atom": 30, "magnetic_order": "none"}, "notes_on_the_results": {"notes": ["Aligned by the mean electrostatic potential, HSE06's valence-band top lies 0.55 eV below r²SCAN's, and its conduction-band bottom 0.28 eV above r²SCAN's, whose gap is 1.87 eV with the supercell's settings. Unless it is said below, a deep level stays put while those edges move, so its depth changes by that edge's shift.", "The formation energies and levels are from single points in our DFT code with r²SCAN, at the same k-point, on the structures that VASP relaxed: the perfect cell's and the defect's at charges of +3, +2, +1, 0, −1, −2 and −3, and also as the trapped hole distorts it. The elements' energies are our DFT code's too, as the chemical potentials are. The structures, the spins, the orbitals that decide which states count and the relaxation that follows a capture are VASP's. So are r²SCAN's own gap and band edges above.", "At a charge of −1, it has 1 N at 1.45 Å, and one N atom has moved 0.8 Å away from it. At a charge of 0, with one unpaired electron and 73% of the atoms' spin on two N, it has 1 N at 1.37 Å, and one N atom has moved 0.7 Å away from it. At a charge of +2, with one unpaired electron and 72% of the atoms' spin on two N, it has 1 N at 1.21 Å. At a charge of +3, it has 1 N at 1.14 Å, and 3 Ga atoms have moved 0.5 to 0.7 Å away from it.", "The following capture's numbers are only for information, and aren't settled, since the energy of one of its two charges isn't. At a charge of +2 the defect can capture an electron from the conduction-band bottom, which frees 1.55 eV. The atoms then move, by 2.4 amu^½ Å in mass-weighted distance, and give 0.77 eV to phonons, so the emission peaks at 0.78 eV. Of that relaxation, 0.15 eV is the correction for the cell's size, mostly for the ions' polarisation beyond it. The motion and its forces are only those within the cell. By the forces that set off that motion, the phonons' mean energy is 95 meV, and so the Huang–Rhys factor is 8.1. That makes the band 0.64 eV wide at half its height in the cold, and 0.65 eV at 300 K. The two states' parabolas cross 0.20 eV up, which is the classical barrier to capture without light. Any error in HSE06's gap passes into these energies. This capture is at the level (+2/+1), 1.14 eV above the valence-band top and 1.55 eV below the conduction-band bottom. That isn't among the levels above, since the state at a charge of +1 misses being stable by 0.05 eV where it comes nearest. In that state, it has 1 N at 1.29 Å.", "That near the valence-band top, and at so high a charge, (+3/+2) may not lie in the gap at all, given the error of the correction for the cell's size.", "A separate search, for the crystal's doping limits, found this defect lower, with a formation energy at the valence-band top of 2.07 eV at a charge of +1 (for a charged state, that is VASP's energy plus the two codes' difference in this study). So which charges are stable isn't settled, nor is any level or energy that this undercuts.", "These numbers aren't settled, and are only for information. The charges that came out stable are +3, +2, 0 and −1. With the Fermi level at the valence-band top, the formation energy came out at 2.85 eV at a charge of +1. Counted from the valence-band top, the runs put the level (+2/0) at 1.09 eV. In mid-gap the formation energy came out at 3.89 eV.", "With the Fermi level at the valence-band top, the formation energy is 11.82 eV at a charge of −2 and 15.15 eV at −3. By these runs those charges are never stable, and in a larger cell the defect may not keep them.", "The size correction reaches 1.9 eV, so the energy at a charge of +3 is less sure. The level (+3/+2) lies inside r²SCAN's own valence band, and would leave the gap if it moved with that edge to HSE06's. The level (0/−1) lies inside r²SCAN's own conduction band, and would leave the gap if it moved with that edge to HSE06's. Each charge's spin was chosen in PBEsol, at a k-point that splits degenerate levels, so a higher one may be the true one. Only its likeliest places were calculated, so a lower one may have been missed. Only the nearest neighbours are listed, so longer bonds may be left out. HSE06 often makes so wide a gap too narrow, by a few tenths of an eV or, in the widest, by over 2 eV, so levels may lie further from one edge or both than is given, and one just inside the true gap may be missed. The edges' error also passes into the formation energies of charged states, and of those with a shallow or localised carrier."]}, "run_times": {"this_property": ["Our DFT code, r²SCAN single point, 10 runs: from 10 s (16 atoms, 45 k-points) to 2.6 min (65 atoms, 1 k-point, spin-polarised, charged cell) on 4 vCPUs, summing to 8.6 min.", "Our DFT code, HSE06 single point (16 atoms, 45 k-points): 62 s on 16 vCPUs (AMD EPYC).", "Our DFT code, r²SCAN single point with band energies, 2 runs (16 atoms, 100 k-points): 15 s (bands at 4 k-points) and 49 s (bands at 14 k-points) on 4 vCPUs.", "Our DFT code, r²SCAN DFPT Γ-point phonons, permittivity and Born charges with their ground state (16 atoms, 96 k-points, 336-point k-mesh for the density and further k-points of its own for the field's response): 2.1 min on 16 vCPUs (AMD EPYC).", "pydefect, finite-size charge corrections, 36 runs: 2 to 3 s each on 4 vCPUs, summing to 84 s.", "Its runs, timed or not, include those on the perfect crystal, and any on an element, but not those behind its hull of competing phases."]}}